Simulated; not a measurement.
{"material": "amorphous Si₆₁Y₃₉ oxynitride with 31% N", "nominal_atomic_percent": {"N": 18.9, "O": 42.08, "Si": 23.8, "Y": 15.22}, "how_its_cells_were_made": "The learned potential PET-MAD-S 1.6 cooled 6 melts of about 100 atoms (starting temperature 3800 to 4300 K) at 83 to 94 K/ps, with its pressure corrected to DFT's, to 45% of their starting temperature, and then to 300 K in a few ps. VASP, in r²SCAN+rVV10 without spin, then relaxed each glass's atoms and volume at 0 K. Springs kept the hot anions from pairing. So fast a quench leaves more disorder than a real glass has, and the composition may really crystallise or unmix.", "cell": "Number 3 of 6. One cell's values scatter about the glass's.", "atoms_in_the_cell": {"N": 19, "O": 42, "Si": 24, "Y": 15}, "structure": {"method": "A learned potential's quench, last relaxed in r²SCAN+rVV10 by our DFT code.", "cubic_cell_side_angstrom": 10.927, "positions_angstrom": {"N": [[7.89, 2.58, 0.14], [1.05, 5.73, 6.67], [3.2, 8.85, 9.72], [7.21, 0.4, 8.34], [7.99, 2.03, 6.45], [3.61, 1.19, 5.11], [5.5, 3.02, 4.07], [3.45, 1.64, 2.55], [3.13, 6.69, 0.51], [4.84, 3.96, 1.39], [4.54, 9.95, 6.52], [10.13, 0.79, 8.15], [2.45, 3.5, 0.47], [6.22, 7.76, 5.53], [10.57, 2.83, 10.34], [10.56, 8.72, 0.35], [6.59, 10.46, 4.65], [3.86, 1.19, 7.89], [4.54, 1.28, 0.17]], "O": [[0.4, 4.67, 3.18], [6.44, 8.65, 8.17], [9.21, 0.16, 0.43], [6.69, 9.77, 10.5], [0.6, 6.43, 1.47], [2.84, 7.66, 5.74], [9.25, 3.23, 4.31], [5.75, 6.29, 7.6], [1.78, 10.68, 6.37], [9.52, 4.69, 1.0], [8.06, 7.52, 0.01], [10.2, 6.93, 9.41], [8.87, 9.2, 9.09], [9.14, 0.57, 4.11], [3.16, 6.06, 8.53], [4.43, 9.08, 3.99], [10.15, 3.71, 6.63], [3.56, 6.54, 3.54], [6.64, 8.63, 1.98], [1.96, 8.8, 3.49], [5.11, 3.28, 6.74], [8.88, 8.98, 4.0], [8.57, 4.53, 9.39], [0.19, 8.13, 5.45], [0.67, 0.17, 10.41], [9.66, 2.04, 2.07], [0.36, 10.49, 2.14], [2.61, 3.7, 7.3], [0.5, 1.81, 4.15], [2.9, 3.8, 4.18], [1.15, 4.76, 9.28], [9.4, 6.53, 2.94], [1.35, 8.16, 7.8], [6.45, 5.36, 3.28], [8.41, 7.19, 7.14], [7.19, 0.79, 1.99], [1.6, 2.04, 9.2], [8.82, 10.35, 6.34], [5.45, 7.51, 10.79], [4.0, 9.41, 1.24], [7.82, 4.72, 5.99], [4.58, 3.48, 9.2]], "Si": [[7.32, 9.78, 8.98], [5.49, 9.31, 5.27], [10.65, 10.36, 0.65], [5.75, 4.02, 2.77], [3.2, 7.97, 4.11], [2.02, 5.1, 7.9], [9.41, 8.08, 10.21], [10.35, 5.48, 2.13], [6.85, 7.42, 7.11], [8.42, 1.39, 1.2], [3.78, 2.52, 1.08], [6.74, 8.36, 0.42], [9.89, 1.89, 3.64], [8.6, 0.82, 7.41], [3.85, 2.46, 4.02], [3.33, 0.26, 6.5], [3.88, 8.19, 0.22], [1.28, 3.36, 10.22], [8.74, 3.38, 5.87], [8.28, 10.3, 4.73], [1.3, 7.37, 6.35], [0.02, 1.43, 9.43], [9.1, 3.7, 10.67], [3.96, 2.88, 7.81]], "Y": [[10.8, 8.33, 2.94], [0.9, 3.84, 5.13], [3.04, 0.2, 9.93], [6.2, 1.96, 9.81], [1.36, 7.29, 10.17], [5.34, 10.79, 2.26], [9.55, 5.52, 7.81], [4.55, 5.36, 10.35], [5.73, 5.02, 5.62], [2.47, 5.23, 2.18], [5.9, 1.26, 6.11], [4.03, 8.08, 7.81], [7.45, 7.34, 3.54], [10.87, 9.75, 7.13], [1.95, 0.22, 3.64]]}}, "density": {"method": "The volume that VASP's r²SCAN+rVV10 gave after the learned potential's quench.", "known_error": "It was 4% from the measured density (root mean square) in 45 oxide glasses and dense films.", "g_per_cm3": 3.75}, "thermal_conductivity": {"method": "Calculated by the harmonic theory of Allen and Feldman, in r²SCAN+rVV10 without spin, by our plane-wave PAW DFT code. That relaxed the cell's atoms again at its volume, to 0.003 eV/Å, and found its force constants by perturbation theory, at 500 eV and Γ. They were interpolated to 4×4×4 wavevectors, with the long-ranged forces of the Born charges. A mode's diffusivity sums its couplings to the others by the heat flux, and we gave that sum's delta function a Gaussian's standard deviation of 1.4 meV, which is four spacings of the lower half of the modes. The modes have Bose–Einstein statistics, and the structure is frozen at every temperature. Anharmonicity, the long free paths of sound waves, any electrons' heat and a film's interfaces are left out.", "known_error": "It usually reads low, and it failed its check on films. For about 55 bulk oxide glasses at room temperature, it gave a median 0.8 of the measured value, and 0.65 to 1.1 for eight in ten. About a quarter of those were measured as diffusivities, which we multiplied by our own heat capacities. For 19 oxide and nitride films the median was 0.8 too, but that range was 0.5 to 1.6, and it predicted the changes between one laboratory's films no better than assuming none. In–Zn and In–Ga–Zn oxides read 0.45 to 0.75, and no oxide of Hf or Zr could be checked. Other temperatures are nearly unchecked, and the cold values can be much lower still, as Si₃N₄'s was at 100 K.", "at_300_k_w_per_m_k": 0.765, "along_x_y_and_z_at_300_k_w_per_m_k": [0.739, 0.835, 0.72], "by_temperature_w_per_m_k": {"100 K": 0.408, "150 K": 0.549, "200 K": 0.645, "250 K": 0.714, "300 K": 0.765, "400 K": 0.834, "500 K": 0.877, "600 K": 0.904}}, "dielectric_response": {"method": "Perturbation theory in r²SCAN+rVV10 by our DFT code, on a shifted 2×2×2 mesh, with the ions' part from the harmonic modes at Γ. One soft mode can dominate that part in a cell.", "known_error": "These weren't themselves checked against measurements. In 356 oxide cells both constants were a median 2% above those of a method in VASP, whose static constant erred by about 25% against measured oxides. That one was 1.6 to 1.8 times too high for five of nine films with much La or Zr, and only 0.4 to 0.6 of the four highest measured constants, those of Nb₂O₅, SrTa₂O₆, LaLuO₃ and a bismuth borate.", "electronic_dielectric_constant": 3.49, "static_dielectric_constant": 11.5, "mean_born_charges_e": {"N": -2.44, "O": -2.03, "Si": 3.18, "Y": 3.68}}, "run_times": ["r²SCAN+rVV10 relaxation, perturbation theory with a field and Allen–Feldman sums in our DFT code (100 atoms): 398 s on 16 vCPUs (AMD EPYC)."]}